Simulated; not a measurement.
{"formula": "V2CoIr9", "space_group": "P4/mmm", "property": "band gap", "method": {"name": "HSE06, without phonons or spin–orbit coupling", "program": "dft", "known_error": "In our tests HSE06 closed several narrow gaps, of up to 0.3 eV, and an optical one of 0.75 eV. A zero can also be false where the real crystal has a lower symmetry."}, "notes": ["The remaining notes are on the crystal's structure and ground state.", "r²SCAN puts the magnetic metals Cr, Fe and Co too low in energy beside many of their compounds, so one that has been made can seem unstable, most of all where that element is among its competing phases.", "r²SCAN can give a metal moments that are too large, or that the real one lacks, and can choose the wrong order."], "structure": {"cell": {"a": 3.802, "c": 11.411}, "sites": [["V", "2g", 0, 0, 0.3295], ["Co", "1a", 0, 0, 0], ["Ir", "1c", 0.5, 0.5, 0], ["Ir", "2e", 0, 0.5, 0.5], ["Ir", "2h", 0.5, 0.5, 0.3338], ["Ir", "4i", 0, 0.5, 0.1686]], "relaxed_in": "r²SCAN", "starting_structure": "a calculated one from the Alexandria database"}, "values": {"band_gap_eV": 0.0}, "ground_state": {"method": "r²SCAN", "program": "dft", "energy_above_hull_meV_per_atom": 23, "band_gap_eV": 0.0, "band_gap_with_spin_orbit_eV": 0.0, "magnetic_order": "antiferromagnetic"}, "run_times": {"this_property": ["HSE06 single point with band energies (24 atoms, 50 k-points, bands at 7 k-points, spin-polarised): 2.9 min on 32 vCPUs (Intel Xeon).", "HSE06 single point (24 atoms, 50 k-points, spin-polarised): 4.5 min on 16 vCPUs (Intel Xeon).", "Together these used 2.7 vCPU-hours."]}}